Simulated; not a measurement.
{"formula": "La5SbS4", "space_group": "I4/mmm", "property": "Mössbauer parameters", "of": {"nucleus": "121Sb"}, "method": {"name": "r²SCAN+rVV10", "program": "dft", "known_error": "In our tests its isomer shifts missed 16 measured ones by 0.5 mm/s on average, and its quadrupole couplings missed 83 measured ones of various elements, three of them Sb's, by 10% in the median."}, "notes": ["The parameters are for atoms at rest. Velocities are for the γ ray of 37.13 keV. The coupling is eQVzz, for the ground level's tabulated quadrupole moment Q of −543 mb (Stone, IAEA, INDC(NDS)-0833, 2021).", "The isomer shift is against InSb, from the density at the nucleus by a straight line that is fitted to the measured shifts of 16 sites. In our tests that line put InSb itself at +0.47 mm/s, and not at zero. How well it ranks similar crystals hasn't been tested.", "Spin–orbit coupling is left out, which can move the gradients at and beside Sb. In our tests it moved some heavy elements' by next to nothing, and Bi's in Bi₂Se₃ by over half."], "structure": {"cell": {"a": 4.265, "c": 30.014}, "sites": [["La", "2a", 0, 0, 0], ["La", "4e", 0, 0, 0.2012], ["La", "4e", 0, 0, 0.3946], ["Sb", "2b", 0, 0, 0.5], ["S", "4e", 0, 0, 0.1024], ["S", "4e", 0, 0, 0.2981]], "relaxed_in": "r²SCAN+rVV10", "starting_structure": "a guess, made by putting other elements into a known structure and scaling its cell"}, "values": {"sites": {"Sb": {"isomer_shift_mm_per_s": 0.87, "quadrupole_coupling_mm_per_s": -1.95, "Vzz_1e21_V_per_m2": 4.45, "asymmetry": 0, "Vzz_axis": "along c (towards a neighbouring La)"}}}, "ground_state": {"method": "r²SCAN+rVV10", "program": "dft", "energy_above_hull_meV_per_atom": 68, "magnetic_order": "none"}, "notes_on_the_results": {"notes": ["By Löwdin's projections, Sb's valence shell holds 1.45 s and 3.78 p electrons, of which the p orbital along the axis of Vzz holds 1.28 electrons, and the two across it 1.25 each on average. These counts move charge from anions to cations, so they compare only between sites with like neighbours, and to about 0.03 electron. In our tests an imbalance of under 0.2 electron followed the gradient poorly. In a few test crystals an s electron was worth about −19 mm/s of shift, and a p electron +1."]}, "run_times": {"this_property": ["r²SCAN+rVV10 single point with electric field gradients, 2 runs (10 atoms): 11 s (675 k-points) and 18 s (1,600 k-points) on 16 vCPUs (AMD EPYC).", "r²SCAN+rVV10 single point (10 atoms, 324 k-points): 23 s on 4 vCPUs (AMD EPYC).", "Together these used 9.3 vCPU-minutes."]}}